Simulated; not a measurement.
{"formula": "Ba2Sr2Bi2O", "space_group": "I4/mmm", "property": "band gap", "method": {"name": "HSE06, without phonons or spin–orbit coupling, but for the values that name the coupling", "program": "dft", "known_error": "In our tests on 56 compounds of Tl, Pb or Bi, HSE06 without spin–orbit coupling missed the measured gap by 0.5 eV on average, and was usually too wide."}, "notes": ["The change that spin–orbit coupling makes to the gap is from HSE06 made self-consistent with it.", "The gap with the coupling is the one to compare with measurement.", "In our tests on 16 gaps under 4 eV, HSE06 with the coupling was 0.2 eV narrower than measured on average, and it can be 1 eV narrower in an ionic crystal.", "Coordinates of k are in the reciprocal axes of the conventional cell.", "The remaining notes are on the crystal's structure and ground state.", "The ground state's two gaps alone don't show whether spin–orbit coupling has inverted the bands."], "caution": "Some of these results are doubtful; see the notes after them.", "structure": {"cell": {"a": 5.103, "c": 18.11}, "sites": [["Ba", "4e", 0, 0, 0.1662], ["Sr", "4c", 0, 0.5, 0], ["Bi", "4e", 0, 0, 0.3664], ["O", "2a", 0, 0, 0]], "relaxed_in": "r²SCAN+rVV10", "starting_structure": "a calculated one, made by putting other elements into a structure from the Materials Project or the Crystallography Open Database and relaxing it with the learned potential PET-OMat"}, "values": {"band_gap_eV": 0.97, "gap_type": "direct", "valence_top_at": "zone-boundary point k = (0, 0, 1)", "conduction_bottom_at": "zone-boundary point k = (0, 0, 1)", "least_direct_gap_eV": 0.97, "band_gap_with_spin_orbit_eV": 0.37, "least_direct_gap_with_spin_orbit_eV": 0.37}, "ground_state": {"method": "r²SCAN+rVV10", "program": "dft", "energy_above_hull_meV_per_atom": 0, "band_gap_eV": 0.76, "band_gap_with_spin_orbit_eV": 0.22, "magnetic_order": "none"}, "notes_on_the_results": {"notes": ["In so narrow a gap the coupling may have inverted the bands, which this calculation doesn't check."]}, "run_times": {"this_property": ["HSE06 single point (7 atoms, 64 k-points): 8 s on 16 vCPUs (Intel Xeon).", "HSE06+SOC single point (7 atoms, 64 k-points): 66 s on 16 vCPUs (AMD EPYC).", "HSE06+SOC single point with band energies, 2 runs (7 atoms, 64 k-points, bands at 3 k-points): 2.8 to 3.0 min each on 16 vCPUs (AMD EPYC).", "Together these used 1.9 vCPU-hours."]}}